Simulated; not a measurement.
{"formula": "Ca2InMoO6", "space_group": "P2_1/c", "property": "band gap", "method": {"name": "HSE06, without phonons or spin–orbit coupling", "program": "dft", "known_error": "In our one test on a magnet of a 4d or 5d metal HSE06's gap was about 2 eV wider than the measured one, and in 44 magnetic insulators of 3d metals it missed by 0.7 eV on average."}, "notes": ["Those differ slightly, which adds to the error of any difference between the runs, and can by itself fail a check.", "Whether the gap is direct is judged in the zone of the magnetic cell, which is twice as large as the crystal's primitive cell and folds its bands.", "HSE06 with spin–orbit coupling isn't set up here for magnets.", "Spin–orbit coupling, which is left out, may change this gap.", "An atomic sphere holds only a third to three quarters of a 4d or 5d ion's spin.", "The remaining notes are on the crystal's structure and ground state.", "The gap in r²SCAN+U may be too narrow, but a U on Mo or W can also open a gap in a crystal that is really a metal.", "r²SCAN+U can choose the wrong magnetic order, or give one to a crystal that really has none.", "A U can give moments to a compound with one d electron that really has none, as it does the metal SrVO₃, and VO₂, whose ions really pair."], "caution": "Some of these results are doubtful; see the notes after them.", "values": {"band_gap_eV": 1.92, "gap_type": "indirect", "least_direct_gap_eV": 1.96, "band_gap_with_spin_orbit_eV": null, "sizes_of_the_largest_moments_within_atomic_spheres_μB": {"Mo": 0.51}}, "structure": {"cell": {"a": 5.47, "b": 5.721, "c": 9.57, "beta": 124.32}, "sites": [["Ca", "4e", 0.2618, 0.057, 0.7499], ["In", "2a", 0, 0, 0], ["Mo", "2d", 0.5, 0, 0.5], ["O", "4e", 0.153, 0.0456, 0.2594], ["O", "4e", 0.2643, 0.6828, 0.0483], ["O", "4e", 0.3746, 0.2083, 0.0614]], "relaxed_in": "r²SCAN+U (U = 2.7 eV on Mo)", "starting_structure": "a calculated one from the Alexandria database"}, "ground_state": {"method": "r²SCAN+U", "program": "dft", "energy_above_hull_meV_per_atom": 20, "band_gap_eV": 1.48, "magnetic_order": "antiferromagnetic"}, "notes_on_the_results": {"notes": ["HSE06 can hold up moments and open a false gap in a compound of a 4d or 5d metal that is really a metal, as many ruthenates and molybdates are."]}, "run_times": {"this_property": ["HSE06 single point with band energies (40 atoms, 18 k-points, bands at 10 k-points, spin-polarised): 1.7 min on 32 vCPUs (AMD EPYC).", "PBEsol+U single point, 2 runs (40 atoms, 9 k-points, spin-polarised): 13 to 18 s each on 4 vCPUs (AMD EPYC).", "PBEsol+U search for the lowest filling of the orbitals (40 atoms, 9 k-points, spin-polarised, light settings): 3.5 min on 4 vCPUs (AMD EPYC).", "HSE06 single point with band energies (40 atoms, 18 k-points, bands at 10 k-points, spin-polarised): 14 min on 32 vCPUs (AMD EPYC).", "Together these used 8.4 vCPU-hours."]}}